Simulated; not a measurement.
{"formula": "NH4CsBr2", "space_group": "I4_1/amd", "property": "spin–orbit splittings at the band edges", "method": {"name": "r²SCAN with spin–orbit coupling", "program": "dft", "known_error": "In our tests on 11 semiconductors with no atom heavier than tellurium, r²SCAN's split-off energies were typically 5% under the measured ones (in Carrier and Wei, arXiv:cond-mat/0403409), while its gaps are usually too narrow, and its spin splittings have had only one test against measurement (Sakano et al., arXiv:1205.3005)."}, "notes": ["The bands, and so the gap, were made self-consistent with spin–orbit coupling, with no atom moved.", "The crystal has an inversion, which with time reversal keeps every level twofold, so no band's spins are split.", "The remaining notes are on the crystal's structure and ground state.", "The gap in r²SCAN is typically 20 to 30% too narrow, by our tests."], "structure": {"origin_choice": 2, "cell": {"a": 7.062, "c": 14.272}, "sites": [["Cs", "4a", 0, 0.75, 0.125], ["N", "4b", 0, 0.25, 0.375], ["H", "16h", 0, 0.1311, 0.4161], ["Br", "8e", 0, 0.25, 0.1391]], "relaxed_in": "r²SCAN", "starting_structure": "a calculated one from the Alexandria database"}, "values": {"r²SCAN_gap_without_the_coupling_eV": 4.56, "r²SCAN_gap_with_the_coupling_eV": 4.43, "valence_top_at": "Γ", "conduction_bottom_at": "Γ", "valence_spin_splitting_meV": 0, "valence_spin_splitting_coefficient_α_eV_Å": 0, "conduction_spin_splitting_meV": 0, "conduction_spin_splitting_coefficient_α_eV_Å": 0}, "ground_state": {"method": "r²SCAN", "program": "dft", "energy_above_hull_meV_per_atom": 30, "magnetic_order": "none"}, "notes_on_the_results": {"notes": ["Without the coupling, neither edge is a threefold level that lies clear of the other bands, so no split-off energy is given."]}, "run_times": {"this_property": ["r²SCAN+SOC single point with band energies (16 atoms, 32 k-points, with a search for the band edges over many further k-points): 13 s on 16 vCPUs (Intel Xeon)."]}}